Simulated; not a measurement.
{"formula": "Y2SbTe", "space_group": "R3m", "property": "relaxed structure and formation energy", "method": {"name": "r²SCAN+rVV10", "program": "dft"}, "notes": ["A learned potential took the relaxation's first steps, and DFT finished it. No distortion of lower symmetry was looked for, except any that an order of spins or orbitals brings, so the crystal may be unstable against one.", "The values with spin–orbit coupling rest on a further run, with no atom moved. All the others leave it out.", "The hull is built from a list of measured and predicted phases of these elements, in the same method. Most of those were relaxed by a learned potential and then loosely by DFT, which in a few left the potential's cell as it was.", "In our tests the cohesive energies of 22 transition metals missed by 0.4 eV per atom on average, and a compound carries its elements' errors in proportion.", "The states at the Fermi level are averaged over about 0.1 eV.", "A label such as Y1 counts that element's sites, in the structure's order.", "The formation energy is relative to hcp Y (ferromagnetic in r²SCAN+rVV10, unlike the real metal; the moments lower that metal by about 40 meV per Y atom), rhombohedral Sb and trigonal Te.", "This is the lowest state found from six collinear starts."], "values": {"formation_energy_eV_per_atom": -1.463, "energy_above_hull_meV_per_atom": 64, "cohesive_energy_eV_per_atom": 4.96, "band_gap_eV": 0.0, "states_at_fermi_level_per_eV_per_atom": 0.66, "unenhanced_sommerfeld_coefficient_mJ_per_K2_per_mol_of_atoms": 1.56, "density_g_per_cm3": 5.98, "volume_Å3_per_atom": 29.67, "magnetic_order": "none", "formation_energy_with_spin_orbit_eV_per_atom": -1.46, "band_gap_with_spin_orbit_eV": 0.0, "states_at_fermi_level_with_spin_orbit_per_eV_per_atom": 0.66, "dimensions_of_bonding": 3, "is_polar": true, "nearest_neighbours_Å": {"Y–Sb": 3.0, "Y–Te": 3.17}, "neighbours": {"Y1": "3 Sb at 3.04 Å and 3 Te at 3.20 Å", "Y2": "3 Sb at 3.00 Å and 3 Te at 3.17 Å", "Sb": "6 Y (3 at 3.00 and 3 at 3.04 Å) [octahedron]", "Te": "6 Y (3 at 3.17 and 3 at 3.20 Å) [TeY₆ trigonal prism]"}, "lowest_mixture_of_other_formulas": [{"formula": "Y3Sb2Te", "space_group": "Immm", "share_of_atoms": 0.75, "formation_energy_eV_per_atom": -1.506, "structure_is_from": "OQMD"}, {"formula": "YTe", "space_group": "P6_3/mmc", "share_of_atoms": 0.25, "formation_energy_eV_per_atom": -1.578, "structure_is_by_analogy": true}], "energy_above_that_mixture_meV_per_atom": 61}, "structure": {"cell": {"a": 4.271, "c": 22.541}, "sites": [["Y", "3a", 0, 0, 0], ["Y", "3a", 0, 0, 0.1787], ["Sb", "3a", 0, 0, 0.5877], ["Te", "3a", 0, 0, 0.7573]], "relaxed_in": "r²SCAN+rVV10", "before_relaxation": {"source": "a calculated one from the Alexandria database", "space_group": "R3m", "cell": {"a": 4.295, "c": 22.641}, "sites": [["Y", "3a", 0, 0, 0], ["Y", "3a", 0, 0, 0.1784], ["Sb", "3a", 0, 0, 0.5875], ["Te", "3a", 0, 0, 0.7569]]}}, "notes_on_the_results": {"notes": ["Through its 3 Te, each Y shares a face with 1 Y, and corners with 12 Y (Y–Te–Y 84 to 134°). That count leaves out Sb.", "The crystal lies 64 meV per atom above another structure of this formula, one built by analogy with a form of Tm₂SbTe, in space group R-3m. That structure has a formation energy of −1.527 eV per atom and 29.3 Å³ per atom, and is listed with 4 atoms in its primitive cell. On its own mesh of k-points, that structure's gap is zero in r²SCAN+rVV10.", "The YTe in the mixture lies 35 meV per atom below a measured form, which is in space group Fm-3m (COD 9008769)."], "on_the_method": {"known_error": "On compounds with a large volume per atom in our tests, it missed measured formation enthalpies by 0.06 eV per atom and volumes by 1.7% on average. Its competing phases and elements may have used any of our builds. Put on one zero, their energies agreed within 0.13 meV per atom in nine of ten, but about one magnetic run in fifty ended in another state."}}, "run_times": {"relaxation_and_ground_state": ["The learned potential PET-MAD, first guess at the structure, which DFT may not use (4 atoms): 12 s on 4 vCPUs (Intel Xeon).", "r²SCAN+rVV10 single point, 6 runs: from 7 s (4 atoms, 256 k-points, light settings) to 21 s (8 atoms, 128 k-points, spin-polarised, light settings) on 4 vCPUs (Intel Xeon), summing to 73 s.", "r²SCAN+rVV10 single point, 2 runs (8 atoms, 128 k-points, spin-polarised, light settings): 11 s each on 16 vCPUs.", "r²SCAN+rVV10 relaxation (4 atoms, 392 k-points, 5 steps): 19 s on 4 vCPUs (Intel Xeon).", "r²SCAN+rVV10 relaxation, 7 runs (4 atoms, 4 steps): from 5 s (392 k-points, spin-polarised) to 1.9 min (2,048 k-points, spin-polarised) on 16 vCPUs, summing to 3.9 min.", "r²SCAN+rVV10 single point with band energies (4 atoms, 400 k-points, bands at 229 k-points): 18 s on 4 vCPUs (Intel Xeon).", "r²SCAN+rVV10 single point with density of states (4 atoms, 1,323 k-points): 8 s on 16 vCPUs (AMD EPYC).", "r²SCAN+rVV10+SOC single point with density of states (4 atoms, 1,323 k-points): 12 s on 16 vCPUs (AMD EPYC).", "Together these used 81 vCPU-minutes."]}}